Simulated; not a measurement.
{"formula": "Rb3LaBr6", "space_group": "P2_1/c", "property": "electric field gradients and quadrupole couplings", "method": {"name": "r²SCAN+rVV10", "program": "dft", "known_error": "In our tests on 74 crystals, 83 quadrupole couplings of various elements lay typically 10% from the measured ones, and within 25% four times in five, though small ones can be far off."}, "notes": ["The gradients are for atoms at rest. Vzz is the tensor's principal value of largest size. A coupling is the size of eQVzz/h, for the isotope's tabulated quadrupole moment Q (Stone, IAEA, INDC(NDS)-0833, 2021). A site's number counts its element's sites in the structure's order.", "The remaining notes are on the crystal's structure and ground state.", "The gap of a halide in r²SCAN+rVV10 is typically 25 to 35% too narrow, by our tests."], "caution": "Some of these results are doubtful; see the notes after them.", "structure": {"cell": {"a": 7.918, "b": 8.779, "c": 13.469, "beta": 122.23}, "sites": [["Rb", "2a", 0, 0, 0], ["Rb", "4e", 0.2041, 0.0892, 0.7427], ["La", "2d", 0.5, 0, 0.5], ["Br", "4e", 0.1411, 0.1704, 0.4452], ["Br", "4e", 0.2636, 0.7163, 0.4212], ["Br", "4e", 0.4086, 0.0632, 0.2626]], "relaxed_in": "r²SCAN+rVV10", "starting_structure": "a calculated one from the Alexandria database"}, "values": {"sites": {"Rb1": {"Vzz_1e21_V_per_m2": 1.98, "asymmetry": 0.59, "isotope": "87Rb", "quadrupole_coupling_size_MHz": 6.38, "highest_NQR_line_MHz": 3.37}, "Rb2": {"Vzz_1e21_V_per_m2": 2.11, "asymmetry": 0.88, "isotope": "87Rb", "quadrupole_coupling_size_MHz": 6.82, "highest_NQR_line_MHz": 3.82}, "La": {"Vzz_1e21_V_per_m2": -1.5, "asymmetry": 0.96, "isotope": "139La", "quadrupole_coupling_size_MHz": 7.49, "highest_NQR_line_MHz": 1.45}, "Br1": {"Vzz_1e21_V_per_m2": 4.13, "asymmetry": 0.61, "Vzz_axis": "towards a neighbouring La", "isotope": "79Br", "quadrupole_coupling_size_MHz": 30.8, "highest_NQR_line_MHz": 16.3}, "Br2": {"Vzz_1e21_V_per_m2": 6.31, "asymmetry": 0.61, "Vzz_axis": "towards a neighbouring La", "isotope": "79Br", "quadrupole_coupling_size_MHz": 47.1, "highest_NQR_line_MHz": 25.0}, "Br3": {"Vzz_1e21_V_per_m2": 4.31, "asymmetry": 0.78, "Vzz_axis": "towards a neighbouring La", "isotope": "79Br", "quadrupole_coupling_size_MHz": 32.2, "highest_NQR_line_MHz": 17.6}}}, "ground_state": {"method": "r²SCAN+rVV10", "program": "dft", "energy_above_hull_meV_per_atom": 47, "magnetic_order": "none"}, "notes_on_the_results": {"notes": ["By Löwdin's projections, Br1's p orbital along the axis of Vzz holds 1.81 electrons, and the two across it 1.89 each on average; Br2's p orbital along the axis of Vzz holds 1.80 electrons, and the two across it 1.90 each on average; Br3's p orbital along the axis of Vzz holds 1.80 electrons, and the two across it 1.89 each on average. These counts move charge from anions to cations, so they compare only between sites with like neighbours, and to about 0.03 electron. In our tests an imbalance of under 0.2 electron followed the gradient poorly.", "Where the asymmetry is near 1, Vzz's sign and axis say little.", "The remaining notes are on the crystal's structure and ground state.", "Another structure of this formula, one from the Materials Project in space group P2_1/c too but with its atoms arranged differently, lies 11 meV per atom below the crystal."]}, "run_times": {"this_property": ["r²SCAN+rVV10 single point with electric field gradients (20 atoms, 60 k-points): 35 s on 16 vCPUs (Intel Xeon).", "r²SCAN+rVV10 single point (20 atoms, 60 k-points): 24 s on 16 vCPUs (Intel Xeon).", "Together these used 16 vCPU-minutes."]}}